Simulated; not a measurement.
{"formula": "C2H8N6NiS2", "space_group": "P2_1/c", "property": "electric field gradients and quadrupole couplings", "method": {"name": "r²SCAN+rVV10", "program": "our DFT code", "known_error": "In our tests on 74 crystals, 83 quadrupole couplings of various elements lay typically 10% from the measured ones, and within 25% four times in five, though small ones can be far off."}, "notes": ["The gradients are for atoms at rest. Vzz is the tensor's principal value of largest size. A coupling is the size of eQVzz/h, for the isotope's tabulated quadrupole moment Q (Stone, IAEA, INDC(NDS)-0833, 2021). A site's number counts its element's sites in the structure's order.", "The gradient at Ni is less sure than the known error says. In our repeats of gradients over 0.3 × 10²¹ V/m² that passed our other checks, our DFT code's and VASP's sizes differed by over a quarter at 17 of 48 sites of Ni and 12 of 44 of Ir, against 4% of all others.", "Our tests had no ²H, and no ¹⁴N in a molecule. Where water or a CH₃, NH₃ or NH₄ group turns, a measured coupling is an average, and can be far smaller."], "caution": "Some of these results are doubtful; see the notes after them.", "values": {"sites": {"Ni": {"Vzz_1e21_V_per_m2": -15.9, "asymmetry": 0.42, "isotope": "61Ni", "quadrupole_coupling_size_MHz": 62.4, "highest_NQR_line_MHz": 32.1}, "C": {"Vzz_1e21_V_per_m2": 2.29, "asymmetry": 0.63}, "N1": {"Vzz_1e21_V_per_m2": 6.45, "asymmetry": 0.81, "Vzz_axis": "towards a neighbouring N", "isotope": "14N", "quadrupole_coupling_size_MHz": 3.19, "highest_NQR_line_MHz": 3.04}, "N2": {"Vzz_1e21_V_per_m2": 10.1, "asymmetry": 0.05, "Vzz_axis": "at 53° to its shortest bond (to C)", "isotope": "14N", "quadrupole_coupling_size_MHz": 4.98, "highest_NQR_line_MHz": 3.81}, "N3": {"Vzz_1e21_V_per_m2": -7.99, "asymmetry": 0.38, "Vzz_axis": "at 87° to the line to its nearest atom, an H", "isotope": "14N", "quadrupole_coupling_size_MHz": 3.95, "highest_NQR_line_MHz": 3.34}, "H1": {"Vzz_1e21_V_per_m2": 2.97, "asymmetry": 0.09, "isotope": "2H", "quadrupole_coupling_size_MHz": 0.205, "highest_NQR_line_MHz": 0.159}, "H2": {"Vzz_1e21_V_per_m2": 3.1, "asymmetry": 0.11, "isotope": "2H", "quadrupole_coupling_size_MHz": 0.214, "highest_NQR_line_MHz": 0.166}, "H3": {"Vzz_1e21_V_per_m2": 3.7, "asymmetry": 0.17, "isotope": "2H", "quadrupole_coupling_size_MHz": 0.256, "highest_NQR_line_MHz": 0.203}, "H4": {"Vzz_1e21_V_per_m2": 2.74, "asymmetry": 0.22, "isotope": "2H", "quadrupole_coupling_size_MHz": 0.189, "highest_NQR_line_MHz": 0.153}, "S": {"Vzz_1e21_V_per_m2": 19.0, "asymmetry": 0.36, "isotope": "33S", "quadrupole_coupling_size_MHz": 31.9, "highest_NQR_line_MHz": 16.3}}}, "structure": {"cell": {"a": 9.28, "b": 6.819, "c": 5.881, "beta": 97.11}, "sites": [["Ni", "2a", 0, 0, 0], ["C", "4e", 0.3101, 0.044, 0.1588], ["N", "4e", 0.1616, 0.5826, 0.3558], ["N", "4e", 0.3069, 0.5414, 0.4604], ["N", "4e", 0.4365, 0.1098, 0.2684], ["H", "4e", 0.1546, 0.7319, 0.3285], ["H", "4e", 0.1537, 0.5195, 0.1962], ["H", "4e", 0.4393, 0.1664, 0.4271], ["H", "4e", 0.4679, 0.5807, 0.2974], ["S", "4e", 0.1519, 0.0837, 0.2899]], "relaxed_in": "r²SCAN+rVV10", "starting_structure": "a measured one from the Crystallography Open Database"}, "ground_state": {"method": "r²SCAN+rVV10", "program": "our DFT code", "energy_above_hull_meV_per_atom": 165, "magnetic_order": "none"}, "notes_on_the_results": {"notes": ["By Löwdin's projections, N1's p orbital along the axis of Vzz holds 1.11 electrons, and the two across it 1.46 each on average; N2's p orbital along the axis of Vzz holds 0.97 electrons, and the two across it 1.46 each on average; N3's p orbital along the axis of Vzz holds 1.68 electrons, and the two across it 1.28 each on average. These counts move charge from anions to cations, so they compare only between sites with like neighbours, and to about 0.03 electron. In our tests such counts followed large changes of a gradient, but not always those of about 10%.", "Where the asymmetry is near 1, Vzz's sign and axis say little.", "The remaining notes are on the crystal's structure and ground state.", "Its volume ends 6% smaller than in the measured structure from which it began. The calculation leaves out thermal and zero-point expansion.", "In our tests on crystals of molecules, so narrow a gap in r²SCAN+rVV10 was typically 40 to 50% narrower than HSE06's."]}, "run_times": {"this_property": ["Our DFT code, r²SCAN+rVV10 single point with electric field gradients (38 atoms, 120 k-points): 14 s on 16 vCPUs (AMD EPYC).", "Our DFT code, r²SCAN+rVV10 single point (38 atoms, 120 k-points): 19 s on 16 vCPUs (AMD EPYC).", "Together these used 8.8 vCPU-minutes."]}}